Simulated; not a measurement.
{"formula": "Na2NpF6", "space_group": "P321", "property": "magnetic ordering temperature, exchange couplings and magnons", "method": {"name": "r²SCAN+U (U = 1 eV on Np) fit to collinear orders' energies, with a classical Monte Carlo", "program": "The DFT code and UppASD 6.0.2", "known_error": "Our tests had too few crystals with such spins to give its error."}, "notes": ["These values belong to the calculated collinear order, which may well not be the real one, and another order would have others.", "The couplings are from the energies of collinear orders, with the relaxed crystal held. 14 runs were made, in cells of up to 36 atoms. The k-meshes have 24 to 48 points. The order's distortion, which is averaged out of the structure, is left out of these runs too. It lowers the calculated order, so the model can understate that order's stability and its ordering temperature.", "The Curie–Weiss temperature is much rougher than an ordering temperature, and can have the wrong sign where couplings compete.", "With the same couplings, quantum spins S would have mean-field and Curie–Weiss temperatures (S + 1)/S times as large as these classical ones.", "With a U the couplings and magnons may still be too strong. Classical spins order too low, which can hide that in the temperature.", "The remaining notes are on the crystal's structure and ground state.", "The ground state's moments on neptunium are the spins alone, without the orbital moments that spin–orbit coupling brings. The real moments on neptunium, and their order, may be quite different, or they may vanish.", "r²SCAN+U can choose the wrong magnetic order, or give one to a crystal that really has none."], "caution": "Some of these results are doubtful; see the notes after them.", "structure": {"cell": {"a": 5.926, "c": 3.7}, "sites": [["Na", "2d", "1/3", "2/3", 0.4445], ["Np", "1a", 0, 0, 0], ["F", "3e", 0.6241, 0, 0], ["F", "3f", 0.2498, 0, 0.5]], "relaxed_in": "r²SCAN+U (U = 1 eV on Np)", "starting_structure": "a calculated one from the Alexandria database"}, "values": {"neel_temperature_K": null}, "ground_state": {"method": "r²SCAN+U", "program": "dft", "energy_above_hull_meV_per_atom": 0, "magnetic_order": "antiferromagnetic"}, "notes_on_the_results": {"notes": ["Because of the f moments of Np, none of the figures below is given as a value.", "They are fitted to E = −Σ J e·e over pairs of unit vectors, so a positive J favours parallel spins. There are 4 couplings, out to 7.4 Å, which take in those of longer bonds. The fit misses the energies by 0.00 meV per spin, where those energies span 0.80 meV per spin. The spins are Np 3.0 μB, by the orders' net moments. Spin–orbit coupling is left out, and the functional describes the f moments of Np badly, so what follows may be far from the truth.", "The chief couplings in meV, each with the first atom's number of such neighbours and how their spins lie: Np–Np −0.39 (2 at 3.70 Å, opposed), 0.00 (6 at 5.93 Å, 67% opposed), 0.00 (12 at 6.99 Å, 33% opposed), 0.00 (2 at 7.40 Å, parallel).", "All of one atom's couplings add up to: Np +0.80 meV. In such a sum each counts as positive where it favours this order. In the model, parallel spins lie 0.79 meV per spin above this order, with the structure held.", "Cooled in UppASD, the model ends in a spiral or canted state, under 0.01 meV per spin below this order. That gain is 0.5% of the cooled state's energy. In that state the Np–Np pairs at 6.99 Å that are opposed in this order have a mean cosine of +0.50, and the Np–Np pairs at 6.99 Å that are parallel in this order have a mean cosine of +0.50.", "In a classical Monte Carlo (UppASD) the cooled state orders at 0.47 K, against 3.1 K in mean field. That state isn't the collinear order that was calculated. Its couplings of over a twentieth of the strongest join the spins only into chains. The Monte Carlo's figure then rests on what little holds the order together, and on the shape of the sample that was simulated, so it isn't given as a value. Whether and where the real crystal orders would also depend on quantum fluctuations and on the anisotropy, which is left out. The Curie–Weiss temperature is −3.0 K for these classical spins.", "The remaining notes are on the crystal's structure and ground state.", "An order of the f orbitals strains the crystal by up to 0.8% and shifts atoms by up to 0.03 Å, which is averaged out in the structure that is given."]}, "run_times": {"this_property": ["r²SCAN+U single point, 6 runs (18 atoms, spin-polarised): from 55 s to 1.8 min (both of those: 48 k-points) on 4 vCPUs (Intel Xeon), summing to 9.1 min.", "r²SCAN+U single point, 8 runs (36 atoms, spin-polarised): from 24 s (24 k-points) to 2.5 min (30 k-points) on 16 vCPUs, summing to 11 min.", "UppASD, classical Heisenberg Monte Carlo temperature scan with the model's ground state (2 spins and 22 couplings per cell, supercells of some thousands of spins): 18 s on 16 vCPUs (Intel Xeon).", "Together these used 3.7 vCPU-hours."]}}